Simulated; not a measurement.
{"material": "anatase TiO₂ with 1 Ga for Ti and 1 interstitial H in 16 formula units, in the lowest arrangement found, stress-free", "wanted": "its permittivity, soft modes and gap, as a capacitor's dielectric", "series": ["anatase TiO₂ with 1 M for Ti and 1 interstitial H in 16 formula units, in the lowest arrangement found, stress-free: M changes", "anatase TiO₂ with n times 1 Ga for Ti and 1 interstitial H, in the lowest arrangement found, stress-free: the share changes", "anatase TiO₂ with 1 Ga for Ti in 16 formula units, made neutral, in the lowest arrangement found, stress-free: what makes it neutral changes"], "method": "Plane-wave PAW DFT in VASP 6.6.1 (a patched build, r10), at 0 K and without spin, in a neutral periodic cell, Ti₁₅GaHO₃₂. It has a cutoff of 600 eV, mostly the GW potentials, a correction for Pulay stress, and 4 k-points, moved a quarter of a step off Γ. The learned potential PET-MAD relaxed all 12 distinct arrangements of the added and missing atoms. It then searched for distortions from 202 shaken starts, and PBEsol relaxed its lowest 2 minima and went on from the lowest. The arrangements had two searches, of which the second and longer favoured symmetric ones, and replaced the first only if PBEsol put it 3 meV per formula unit lower. Each functional relaxed the atoms and the lattice itself, and went on downhill wherever a vibration at Γ was unstable, alone or with a strain, whose stiffness was taken from the learned potential. So only distortions with this cell's period were tried. Force constants are by central differences: along all 144 directions in PBEsol, and along the soft and polar ones (27 in r²SCAN+rVV10 and 32 in the LDA) in the others, with PBEsol's between the rest. Optical permittivities and Born charges are by perturbation theory, which VASP doesn't have for meta-GGAs. So each permittivity that is labelled r²SCAN+rVV10 has that functional's structure and forces, but PBEsol's optical part and Born charges on that structure. For fields of 1 MV/cm, the atoms are relaxed at fixed strain under the field's forces on their zero-field Born charges, with the symmetry that the field leaves. Gaps are on a finer mesh through Γ. A hybrid's is for the r²SCAN+rVV10 structure, as PBEsol's gap there plus the hybrid's change from it on a coarse mesh. The dielectric-dependent hybrid is PBE0 with its share of exact exchange set to 1 over PBEsol's mean optical permittivity there. In r²SCAN+rVV10 the force on an atom of Ga has a numerical ripple as it crosses the real-space grid. That was measured by sliding the whole crystal rigidly, at one k-point, and taken off the force constants, though some of it remains in the structure and in the values in a field. ", "definitions": "Permittivities are relative and at fixed strain, for one domain with classical ions at 0 K, and have no part from moving walls, hopping defects or carriers. a, b and c are the conventional axes of the ideal anatase structure, as this cell deforms them. Where it shears them, values along a, b and c are along the three perpendicular directions that lie nearest to them. A mean is a third of the trace. A numerical range is for every force constant being 0.1 eV/Å² stiffer or softer, and a permittivity is given as over a value where a direction that carries a dipole is too flat to resolve. The permittivity between two fields is the change in electric displacement over the change in field, each applied to the relaxed cell. An axis's soft mode is the lowest transverse vibration that gives at least a tenth of the ions' permittivity along it, or else the one that gives most. Where several give about a tenth, a slight change in the forces can change which that is. A negative frequency is an imaginary one. A polar distortion is one that allows a polarisation which the ions on their ideal sites wouldn't, and may be only a dopant's off-centring. Shifts are from the nearest ideal sites, less the anions' mean shift. Their polarisation has no part from the electrons, and includes that of the atoms that move around a dopant or vacancy, which isn't ferroelectricity. Space groups hold within 0.012 Å, and coordinations are Hoppe's effective ones. A cell's framework is the bonds of the cations on Ti's sites, up to 1.3 times each one's mean length. The cell counts as its phase while it keeps most of the ideal framework's bonds, gains few others, and keeps roughly its shape, so it may be tilted, distorted, or rebuilt around a dopant.", "known_errors": ["Against measurements, where the first method is judged by marks that were set beforehand. In these checks alone, a cell with any polar distortion counts as having a 1/ε of 0, since none of the measured crystals is ferroelectric.", "1/ε of rutile, anatase, SnO₂ and GeO₂ at room temperature, in r²SCAN+rVV10, PBEsol and the LDA: 7 values are off by a mean 27%, 31% and 21%, or with signs −23%, −31% and −19% (mark 20%). That misses.", "1/ε of rutile, titanates and BaZrO₃ under 50 K, in r²SCAN+rVV10, PBEsol and the LDA: 6 values are off by a mean 32%, 49% and 31%, or with signs −27%, −49% and −2.7% (mark 20%). That misses.", "1/ε between undoped oxides or their axes, in r²SCAN+rVV10, PBEsol and the LDA: 20 changes are off by 23%, 24% and 26% of their mean size (mark 50%); the sign is right in 20, 20 and 20 of 20 (mark 80%). That passes. Scored again afterwards, with each polar cell's own permittivity: 20 changes are off by 24%, 26% and 26% of their mean size; the sign is right in 20, 19 and 20 of 20.", "1/ε with doping or alloying, in rutile, perovskites and MgO, where Al in rutile has only a sign, in r²SCAN+rVV10, PBEsol and the LDA: 7 changes are off by 132%, 122% and 136% of their mean size (mark 50%); the sign is right in 8, 5 and 7 of 10 (mark 80%). That misses. Scored again afterwards, with each polar cell's own permittivity: 7 changes are off by 62%, 72% and 63% of their mean size; the sign is right in 8, 6 and 7 of 10.", "SrTiO₃'s permittivity between ±1 MV/cm at room temperature, from a fit that is probably extrapolated, and which of two directions in rutile a field lowers more, in r²SCAN+rVV10, PBEsol and the LDA: 1 value is off by 39%, 54% and 17%, or with signs 39%, 54% and 17% (mark 30%); the sign is right in 1, 1 and 1 of 1 (mark 100%). That misses.", "Undoped oxides' soft modes at room temperature, in r²SCAN+rVV10, PBEsol and the LDA: 11 values are off by a mean 17%, 27% and 15%, or with signs −14%, −27% and −9% (mark 15%). That misses.", "Undoped oxides' lattice constants at room temperature, in r²SCAN+rVV10, PBEsol and the LDA: 12 values are off by a mean 0.2%, 0.3% and 1.2%, or with signs −0.2%, −0.3% and −1.2% (mark 0.5%). That passes.", "Undoped oxides' optical permittivity, which for the first method is PBEsol's on its structure, in r²SCAN+rVV10, PBEsol and the LDA: 7 values are off by a mean 15%, 16% and 15%, or with signs 15%, 16% and 15% (mark 10%). That misses.", "Undoped oxides' gaps, mostly optical ones, in HSE06, the dielectric-dependent hybrid, r²SCAN+rVV10, PBEsol and the LDA: 18 values are off by a mean 8%, 6%, 29%, 42% and 40%, or with signs −2.6%, 3.0%, −29%, −42% and −40% (mark 10%); 11 changes are off by 38%, 20%, 38%, 48% and 43% of their mean size (mark 50%); the sign is right in 10, 11, 10, 9 and 10 of 11 (mark 80%). That passes.", "A ferroelectric cell's permittivity is that of one frozen domain. So a dopant or strain that makes it more polar can lower it here, and yet raise it at room temperature, by bringing the Curie point nearer. No such permittivity has a check against measurements.", "A finer k-mesh moved a soft mode's force constant by up to 0.1 eV/Å² in rutile, anatase and SrTiO₃, which is about 3% of a permittivity of 100, and 30% of one of 1,000. Equivalent axes can differ by as much. Four cases were repeated whole on finer meshes, which moved their gaps by under 1%.", "In the first 63 repeats in Quantum ESPRESSO, with other potentials, PBEsol's 1/ε differed by a median 3%. Soft crystals differed more: KTaO₃'s permittivity was about 330 here and 2,500 there, and BaO's 109 and 75.", "A doped cell is one arrangement, and not an average over them. So the arrangement, and the cell's shape, can decide the sign of a change, and of a trend with the share.", "The learned potential slightly favours polar forms. Of the first 135 cells that were searched again from another seed, two ended lower, by 1 and 4 meV per formula unit. "], "static_permittivity_along_a_b_c": {"r²SCAN+rVV10": [53.6, 54.2, 25.7], "PBEsol": [58.7, 59.4, 27.4], "LDA": [48.4, 48.8, 25.4]}, "mean_static_permittivity": {"r²SCAN+rVV10": 44.5, "PBEsol": 48.5, "LDA": 40.9}, "optical_permittivity_along_a_b_c": {"PBEsol on the r²SCAN+rVV10 structure": [6.66, 6.54, 6.02], "PBEsol": [6.64, 6.52, 6.02], "LDA": [6.68, 6.56, 6.03]}, "along b (the most polarisable axis in PBEsol)": {"static_permittivity's_numerical_range": {"r²SCAN+rVV10": [53.4, 55.1], "PBEsol": [58.4, 60.5], "LDA": [48.2, 49.5]}, "permittivity_between_fields_of_±1_MV_per_cm": {"r²SCAN+rVV10": 53.9, "PBEsol": 58.7, "LDA": 48.6}, "polarisation_gained_in_each_field_uC_per_cm2": {"r²SCAN+rVV10": [4.71, 4.66], "PBEsol": [5.16, 5.07], "LDA": [4.23, 4.2]}, "energy_stored_in_each_field_J_per_cm3": {"r²SCAN+rVV10": [2.35, 2.32], "PBEsol": [2.57, 2.51], "LDA": [2.11, 2.09]}}, "soft_mode_along_a_b_c_per_cm": {"r²SCAN+rVV10": [252, 247, 334], "PBEsol": [132, 235, 312], "LDA": [251, 245, 341]}, "its_share_of_the_ions'_permittivity": {"r²SCAN+rVV10": [0.57, 0.51, 0.58], "PBEsol": [0.11, 0.45, 0.12], "LDA": [0.52, 0.48, 0.48]}, "the_cell's_lowest_and_highest_optical_vibration_per_cm": {"PBEsol": [70, 3382]}, "gap_eV": {"r²SCAN+rVV10": 2.55, "PBEsol": 2.15, "LDA": 2.14, "HSE06": 3.7, "dielectric-dependent hybrid": 3.56}, "dielectric-dependent_hybrid's_share_of_exact_exchange": 0.156, "space_group": {"r²SCAN+rVV10": "P1, whose arrangement is itself polar", "PBEsol": "P1, whose arrangement is itself polar", "LDA": "P1, whose arrangement is itself polar"}, "a_b_c_A": {"r²SCAN+rVV10": [3.774, 3.78, 9.546], "PBEsol": [3.769, 3.776, 9.58], "LDA": [3.739, 3.745, 9.493]}, "angles_deg": {"r²SCAN+rVV10": [90.0, 90.1, 90.0], "PBEsol": [90.0, 90.1, 90.0], "LDA": [90.0, 90.1, 90.0]}, "volume_per_formula_unit_A3": {"r²SCAN+rVV10": 34.04, "PBEsol": 34.08, "LDA": 33.23}, "mean_polar_shift_of_Ti_along_a_b_c_A": {"r²SCAN+rVV10": [-0.01, 0.007, 0.016], "PBEsol": [-0.01, 0.006, 0.015], "LDA": [-0.009, 0.006, 0.014]}, "polarisation_of_the_ions'_shifts_by_formal_charges_uC_per_cm2": {"r²SCAN+rVV10": 2.4, "PBEsol": 2.3, "LDA": 2.1}, "what_explains_them_in_r²SCAN+rVV10": {"by_element": {"Ti": {"mean_bond_A": 1.945, "shortest_bond_A": 1.81, "coordination": 5.9, "largest_shift_A": 0.14, "mean_PBEsol_born_charge_along_a_b_c_e": [6.48, 6.33, 5.56]}, "Ga": {"mean_bond_A": 1.959, "shortest_bond_A": 1.901, "coordination": 5.9, "largest_shift_A": 0.04, "mean_PBEsol_born_charge_along_a_b_c_e": [4.0, 3.62, 3.91]}, "O": {"largest_shift_A": 0.35, "mean_PBEsol_born_charge_along_a_b_c_e": [-3.18, -3.1, -2.74]}, "H": {"mean_bond_A": 0.977, "shortest_bond_A": 0.977, "coordination": 1.0, "largest_shift_A": 0.38, "mean_PBEsol_born_charge_along_a_b_c_e": [0.66, 0.56, 0.46]}}, "framework's_bonds": {"ideal": 96, "lost": 0, "new": 0}, "valence_edge": {"over_the_mean_potential_at_the_oxygen_cores_eV": 122.36, "elements'_shares": {"O": 0.97}}, "conduction_edge": {"over_the_mean_potential_at_the_oxygen_cores_eV": 124.91, "elements'_shares": {"Ti": 0.98}}}, "changes": {"from": "anatase TiO₂, stress-free", "1000 over the mean static permittivity": {"r²SCAN+rVV10": 1.5, "PBEsol": 1.3, "LDA": 2.1, "methods_agree_on_the_sign": "yes"}, "the permittivity between fields of ±1 MV/cm along the most polarisable axis": {"r²SCAN+rVV10": -3.4, "PBEsol": -3.9, "LDA": -4.5, "methods_agree_on_the_sign": "yes"}, "the gap, in eV": {"r²SCAN+rVV10": 0.0, "PBEsol": 0.01, "LDA": 0.03, "HSE06": 0.01, "dielectric-dependent hybrid": 0.06, "methods_agree_on_the_sign": "too close to tell"}}, "r²SCAN+rVV10_structure": {"cell_A": [[7.547, 0.001, -0.008], [0.001, 7.561, 0.001], [-0.01, 0.001, 9.546]], "fractional_positions": {"Ti": "0.9951 0.9988 0.0022; 0.2448 0.2673 0.4991; 0.9992 0.2491 0.2489; 0.2464 0.9955 0.7598; 0.9972 0.5010 0.0019; 0.0013 0.7502 0.2523; 0.2469 0.5008 0.7529; 0.5015 0.9991 0.0038; 0.7486 0.2509 0.5008; 0.4996 0.2513 0.2499; 0.7459 0.9998 0.7498; 0.4994 0.5008 0.0003; 0.7508 0.7491 0.4993; 0.4981 0.7473 0.2527; 0.7490 0.5004 0.7499", "Ga": "0.2469 0.7451 0.4982", "O": "0.0000 0.0002 0.2062; 0.2440 0.2470 0.7038; 0.0006 0.2313 0.4593; 0.2482 0.9988 0.9583; 0.2945 0.9992 0.5337; 0.9991 0.2498 0.0425; 0.2486 0.2566 0.2912; 0.9967 0.0020 0.7916; 0.9950 0.4994 0.2090; 0.2439 0.7531 0.7086; 0.9980 0.7671 0.4582; 0.2485 0.5000 0.9581; 0.2391 0.5002 0.5427; 0.9996 0.7498 0.0417; 0.2493 0.7451 0.2896; 0.9978 0.4982 0.7944; 0.4985 0.0005 0.2102; 0.7486 0.2501 0.7085; 0.4999 0.2603 0.4575; 0.7485 0.9993 0.9602; 0.7302 0.0009 0.5441; 0.4978 0.2496 0.0424; 0.7500 0.2494 0.2932; 0.4989 0.0018 0.7950; 0.5038 0.4993 0.2061; 0.7493 0.7498 0.7088; 0.5027 0.7393 0.4571; 0.7481 0.5002 0.9581; 0.7611 0.4988 0.5426; 0.4976 0.7501 0.0417; 0.7502 0.7507 0.2923; 0.4977 0.4986 0.7910", "H": "0.4231 0.9970 0.5225"}}, "run_times": ["a search with the learned potential PET-MAD (49 atoms): 192 s on 16 vCPUs (Intel Xeon).", "a search with the learned potential PET-MAD (49 atoms): 354 s on 32 vCPUs (AMD EPYC).", "PBEsol relaxation in VASP, 3 runs (49 atoms): 291 to 440 s each on 32 vCPUs (AMD EPYC).", "PBEsol forces on displaced atoms in VASP, 12 runs (49 atoms): 1,453 to 2,743 s each on 32 vCPUs (AMD EPYC, Intel Xeon).", "r²SCAN+rVV10 relaxation in VASP, 2 runs (49 atoms): 580 to 1,563 s each on 32 vCPUs (AMD EPYC).", "PBEsol permittivity and Born charges by perturbation theory in VASP, 2 runs (49 atoms): 1,161 to 2,365 s each on 32 vCPUs (AMD EPYC).", "r²SCAN+rVV10 forces on displaced atoms in VASP, 11 runs (49 atoms): 887 to 2,232 s each on 32 vCPUs (AMD EPYC, Intel Xeon).", "r²SCAN+rVV10 forces on a crystal that slides across the grid in VASP, 2 runs (49 atoms): 2,749 to 3,812 s each on 16 vCPUs (AMD EPYC, Intel Xeon).", "r²SCAN+rVV10 relaxation under constant forces in VASP, 2 runs (49 atoms): 1,277 to 1,308 s each on 32 vCPUs (AMD EPYC).", "r²SCAN+rVV10 levels on a fine mesh in VASP (49 atoms): 1,797 s on 32 vCPUs (AMD EPYC).", "PBEsol relaxation under constant forces in VASP, 2 runs (49 atoms): 349 to 371 s each on 32 vCPUs (AMD EPYC).", "PBEsol levels on a fine mesh in VASP, 2 runs (49 atoms): 470 to 903 s each on 32 vCPUs (AMD EPYC, Intel Xeon).", "LDA relaxation in VASP (49 atoms): 353 s on 32 vCPUs (AMD EPYC).", "LDA forces on displaced atoms in VASP, 6 runs (49 atoms): 385 to 2,232 s each on 32 vCPUs (AMD EPYC, Intel Xeon).", "LDA permittivity and Born charges by perturbation theory in VASP (49 atoms): 1,075 s on 32 vCPUs (AMD EPYC).", "LDA relaxation under constant forces in VASP, 2 runs (49 atoms): 241 to 292 s each on 32 vCPUs (AMD EPYC, Intel Xeon).", "LDA levels on a fine mesh in VASP (49 atoms): 1,029 s on 32 vCPUs (AMD EPYC).", "HSE06 single point in VASP (49 atoms): 1,285 s on 32 vCPUs (AMD EPYC).", "dielectric-dependent hybrid single point in VASP (49 atoms): 2,680 s on 32 vCPUs (AMD EPYC)."]}